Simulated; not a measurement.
{"formula": "CuGaTeS", "space_group": "Cc", "property": "point defect", "of": {"defect": "Te vacancy"}, "method": {"name": "DD-RSH-CAM supercell at one k-point, with the atoms held where r²SCAN left them after a search in PBEsol, and corrected for its size", "program": "VASP 6.6.1, with our DFT code for the band gap and the permittivities, and pydefect 0.10.1 for the correction", "known_error": "Seven anion vacancies' levels were 0.2 eV from measured ones on average."}, "notes": ["Charges from +2 to −4 were calculated, in a supercell of 48 atoms whose images lie 10.6 Å apart. There, at one mean-value k-point, away from Γ, VASP relaxed 23 defect structures with PBEsol, and then, with r²SCAN, the best at each charge that the defect held. A relaxation stops, often at its first step in the second functional, once it is predicted to gain under 4 meV more in the first or 8 meV in the second, and that gain is counted. One that runs out of steps may have up to 50 meV left. The size correction (after Kumagai and Oba) uses a static permittivity of 11.8 to 12.9 by axis.", "The remaining notes are on the crystal's structure and ground state.", "r²SCAN puts Cu's and Ag's filled d levels too high, so such a compound's gap is typically 0.6 to 1.1 eV too narrow, and can close."], "caution": "Some of these results are doubtful; see the notes after them.", "values": {"host_band_gap_eV": 1.99, "stable_charges": [2, 0, -2], "further_charges_may_be_stable": true, "transition_levels": [{"charges": "+2/0", "above_valence_band_eV": 0.34, "below_conduction_band_eV": 1.65}, {"charges": "0/-2", "above_valence_band_eV": 1.53, "below_conduction_band_eV": 0.46}]}, "structure": {"cell": {"a": 8.021, "b": 8.025, "c": 6.854, "beta": 124.91}, "sites": [["Cu", "4a", 0, 0.1517, 0], ["Ga", "4a", 0.0433, 0.3916, 0.4996], ["Te", "4a", 0.1456, 0.1189, 0.7502], ["S", "4a", 0.1524, 0.3752, 0.2495]], "relaxed_in": "r²SCAN", "starting_structure": "a calculated one from the Open Quantum Materials Database"}, "ground_state": {"method": "r²SCAN", "program": "our DFT code", "energy_above_hull_meV_per_atom": 40, "magnetic_order": "none"}, "notes_on_the_results": {"notes": ["VASP then ran DD-RSH-CAM on eight of the defect's structures and on the perfect cell, with the atoms held. Those are the states that were stable in r²SCAN or might become so, and the hybrid hasn't tested any other charge. The valence-band top is the perfect cell's highest level, moved by r²SCAN's step from its k-point to the true top, and the gap of 2.0 eV is DD-RSH-CAM's by our DFT code. These values leave out spin–orbit coupling, which narrows the ground state's gap by 0.03 eV. DD-RSH-CAM's share of exact exchange falls from 100% at short range to 10% at long range, which is the inverse of the crystal's electronic permittivity, and is half way between at 0.4 Å. In our tests DD-RSH-CAM gives Cu₂O its measured gap, but makes those of CuCl, CuBr and CuI 0.5 to 0.8 eV too wide.", "As the Fermi level rises through the gap, the defect's charge goes from +2 to 0, then −2. (+2/0) lies 0.34 eV above the valence-band top and 1.65 eV below the conduction-band bottom. It takes more than one electron at once (negative U), and there the charge +1 lies 0.86 eV higher. (0/−2) lies 1.53 eV above the valence-band top and 0.46 eV below the conduction-band bottom. It takes more than one electron at once, but there the charge −1 lies 0.07 eV higher, so near that a negative U isn't shown.", "Counting from the valence-band top, the study from r²SCAN's energies, in HSE06's gap of 1.6 eV, has (+2/0) at 0.24 eV; (0/−2) at 1.13 eV. That puts (+2/0) 1.38 eV and (0/−2) 0.50 eV below HSE06's conduction-band bottom.", "At a charge of +2, its 2 nearest Cu (at first 2.59 Å away) move about 0.45 Å outwards, and its 2 nearest Ga (at first 2.61 Å away) move about 0.9 Å outwards. At a charge of 0, its 2 nearest Cu (at first 2.59 Å away) move about 0.45 Å outwards, and its 2 nearest Ga (at first 2.61 Å away) move about 0.5 Å inwards. At a charge of −2, one Cu atom nearby moves 2.0 Å, into the empty site, and then has 2 Ga at 2.42 Å, 1 Cu at 2.46 Å and 1 Te at 2.88 Å, while one other Cu atom moves 1.6 Å.", "At a charge of −2 it has in effect become Cu on Te's site beside a vacancy of Cu. No barrier to that change was calculated, so a plain vacancy may persist, with other levels. Only the nearest neighbours are listed, so longer bonds may be left out."]}, "run_times": {"this_property": ["Our DFT code, r²SCAN DFPT permittivity and Born charges with their ground state (8 atoms, 128 k-points, further k-points of its own for the field's response): 2.3 min on 16 vCPUs (AMD EPYC).", "Our DFT code, RPA@r²SCAN dielectric matrix at one q-point with its ground state (8 atoms, 4 k-points, 755 empty bands, 150 eV screening cutoff): 24 s on 16 vCPUs (AMD EPYC).", "Our DFT code, DD-RSH-CAM single point (8 atoms, 80 k-points): 91 s on 16 vCPUs (AMD EPYC).", "Our DFT code, DD-RSH-CAM's screened stand-in single point with band energies (8 atoms, 80 k-points, bands at 4 k-points): 1.9 min on 16 vCPUs (Intel Xeon).", "Our DFT code, r²SCAN single point (8 atoms, 60 k-points): 13 s on 4 vCPUs (AMD EPYC).", "Our DFT code, HSE06 single point with band energies (8 atoms, 80 k-points, bands at 4 k-points): 2.7 min on 16 vCPUs (AMD EPYC).", "Our DFT code, r²SCAN single point with band energies (8 atoms, 5×5×5 k-mesh, bands at 4 k-points): 18 s on 4 vCPUs (AMD EPYC).", "Our DFT code, r²SCAN DFPT Γ-point phonons, permittivity and Born charges with their ground state (8 atoms, 128 k-points, further k-points of its own for the field's response): 3.0 min on 16 vCPUs (AMD EPYC).", "pydefect, finite-size charge corrections, 34 runs: 1 to 4 s each on 4 vCPUs (AMD EPYC), summing to 88 s.", "Its runs, timed or not, include those on the perfect crystal, and the semilocal search for the defect's structures."]}}